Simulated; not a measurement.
{"formula": "KTl2NpBr6", "space_group": "P2_1/c", "property": "magnetic ordering temperature, exchange couplings and magnons", "method": {"name": "r²SCAN+U (U = 1 eV on Np) fit to collinear orders' energies, with a classical Monte Carlo", "program": "The DFT code and UppASD 6.0.2", "known_error": "Our tests had too few crystals with such spins to give its error."}, "notes": ["These values belong to the calculated collinear order, which may well not be the real one, and another order would have others.", "The couplings are from the energies of collinear orders, with the relaxed crystal held. 13 runs were made, in cells of up to 40 atoms. The k-meshes have 8 to 12 points.", "The remaining notes are on the crystal's structure and ground state.", "The ground state's moments on neptunium are the spins alone, without the orbital moments that spin–orbit coupling brings. The real moments on neptunium, and their order, may be quite different, or they may vanish.", "With spin–orbit coupling a gap in r²SCAN+U is usually too narrow, so it needn't be nearer the real one than the gap without.", "r²SCAN+U can choose the wrong magnetic order, or give one to a crystal that really has none."], "caution": "Some of these results are doubtful; see the notes after them.", "structure": {"cell": {"a": 7.711, "b": 8.6, "c": 13.185, "beta": 121.24}, "sites": [["K", "2a", 0, 0, 0], ["Tl", "4e", 0.1992, 0.086, 0.7343], ["Np", "2d", 0.5, 0, 0.5], ["Br", "4e", 0.1374, 0.169, 0.4495], ["Br", "4e", 0.2583, 0.7161, 0.4192], ["Br", "4e", 0.4028, 0.0614, 0.2593]], "relaxed_in": "r²SCAN+U (U = 1 eV on Np)", "starting_structure": "a calculated one from the Alexandria database"}, "values": {"curie_temperature_K": null}, "ground_state": {"method": "r²SCAN+U", "program": "dft", "energy_above_hull_meV_per_atom": 24, "magnetic_order": "ferromagnetic", "kind_of_order_is_decided_in_this_method": false}, "notes_on_the_results": {"notes": ["The fit is too poor for any of the figures below to be given as a value. Such a misfit comes from couplings of more than two spins, from orbitals that are filled differently in different orders, or from longer couplings than could be fitted.", "They are fitted to E = −Σ J e·e over pairs of unit vectors, so a positive J favours parallel spins. There are 4 couplings, out to 8.6 Å, which take in those of longer bonds. Of the couplings, 1 is too small to tell from none, and taken as none. The fit misses the energies by 0.00 meV per spin, where those energies span 0.03 meV per spin. The spins are Np 4.0 μB, by the orders' net moments. Spin–orbit coupling is left out, and the functional describes the f moments of Np badly, so what follows may be far from the truth.", "No coupling reaches 0.01 meV, so its spins are as good as free, and there are no values.", "The remaining notes are on the crystal's structure and ground state.", "The magnetic order is undecided, since the lowest states are too close to rank with confidence. The spins lie 7.7 Å or more apart and hardly couple, so they would be paramagnetic at all but the lowest temperatures."]}, "run_times": {"this_property": ["r²SCAN+U single point, 12 runs (spin-polarised): from 28 s (20 atoms, 12 k-points) to 2.7 min (40 atoms, 9 k-points) on 16 vCPUs (Intel Xeon), summing to 18 min.", "r²SCAN+U single point (20 atoms, 12 k-points, spin-polarised): 97 s on 4 vCPUs (Intel Xeon).", "Together these used 4.8 vCPU-hours."]}}